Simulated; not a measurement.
{"formula": "C10H13Cl3CoN4", "space_group": "Cc", "property": "orbital make-up of the electronic states", "method": {"name": "r²SCAN+rVV10, with Löwdin's projections of the states", "program": "our DFT code", "known_error": "In our tests on 61 crystals, our DFT code and VASP agreed within 0.05 eV on a centre and 1 point on a share nine times in ten, but another choice of orbitals often changes a share by 10 to 60% of itself, and typically moves a centre by 0.1 eV, or by 0.3 for an early metal's d and 0.7 for a metal's p."}, "notes": ["Our DFT code projects the states on free atoms' orbitals, made orthogonal by Löwdin's method, and our own script averages over energy, so counts and shares are approximate.", "A shell's centre is the mean energy of the middle 80% of its filled states, over all its element's atoms, and its marks are the means around their 10% and 90% points. Its count includes its share of the bonds, so a formally empty shell has one too.", "What a shell has below the lowest energy that is counted, as in the 2s bands of N, O and F, is left out, so its count can be short.", "Energies are from the valence-band top, and states are counted down to −12 eV. A shell may have gaps between its marks, so its centre is a mean and needn't be a level. Weight in a distant band can pull a mark far out, and the centre too.", "The shares of the highest filled and the lowest empty state are means over any states that are degenerate with them. Those within 0.3 eV can differ, since a flatter band nearby can outweigh that state.", "The rest of the states lies in shells that aren't named, such as most elements' outer s, or in no orbital, as between the atoms. Most metals' empty p shells aren't projected on, so their neighbours' counts and shares take in part of that weight.", "The remaining notes are on the crystal's structure and ground state.", "Without a U, the gap in r²SCAN+rVV10 of a compound with moments on an open d shell can be several times too narrow.", "r²SCAN+rVV10 can choose the wrong magnetic order, or give one to a crystal that really has none."], "caution": "The crystal's structure or ground state is in some doubt; see the notes after the results.", "values": {"filled_shells": {"Co 3d": {"electrons_per_atom": 7.3, "centre_eV": -2.08, "lower_mark_eV": -4.3, "upper_mark_eV": -0.1}, "C 2p": {"electrons_per_atom": 2.6, "centre_eV": -5.51, "lower_mark_eV": -9.5, "upper_mark_eV": -1.8}, "N 2p": {"electrons_per_atom": 3.7, "centre_eV": -5.95, "lower_mark_eV": -9.9, "upper_mark_eV": -1.3}, "H 1s": {"electrons_per_atom": 0.6, "centre_eV": -6.89, "lower_mark_eV": -10.0, "upper_mark_eV": -4.2}, "Cl 3p": {"electrons_per_atom": 5.6, "centre_eV": -2.57, "lower_mark_eV": -4.1, "upper_mark_eV": -1.3}}, "shares_within_0.3_eV_of_the_valence_band_top_percent": {"Co 3d": 74, "Cl 3p": 15, "N 2p": 5, "C 2p": 5, "the rest": 1}, "shares_within_0.3_eV_of_the_conduction_band_bottom_percent": {"Co 3d": 78, "Cl 3p": 11, "C 2p": 5, "N 2p": 1, "the rest": 5}, "shares_of_the_highest_filled_state_percent": {"Co 3d": 67, "Cl 3p": 14, "N 2p": 10, "C 2p": 8, "the rest": 1}, "shares_of_the_lowest_empty_state_percent": {"Co 3d": 73, "C 2p": 10, "Cl 3p": 9, "N 2p": 2, "the rest": 5}, "other_spins_edge_below_the_valence_band_top_eV": 0.3, "other_spins_edge_above_the_conduction_band_bottom_eV": 0.7, "top_and_bottom_have_opposite_spins": false}, "structure": {"cell": {"a": 12.592, "b": 7.997, "c": 13.89, "beta": 106.19}, "sites": [["Co", "4a", 0.0011, 0.1576, 0.0028], ["C", "4a", 0.0092, 0.4477, 0.1256], ["C", "4a", 0.0282, 0.4485, 0.7074], ["C", "4a", 0.0511, 0.2092, 0.2252], ["C", "4a", 0.0615, 0.4794, 0.3029], ["C", "4a", 0.0729, 0.309, 0.3122], ["C", "4a", 0.244, 0.2217, 0.5937], ["C", "4a", 0.2515, 0.3918, 0.5855], ["C", "4a", 0.2699, 0.1444, 0.6882], ["C", "4a", 0.2855, 0.4902, 0.6728], ["C", "4a", 0.3037, 0.2419, 0.7717], ["N", "4a", 0.021, 0.2795, 0.1328], ["N", "4a", 0.0582, 0.0415, 0.2325], ["N", "4a", 0.2955, 0.3445, 0.1713], ["N", "4a", 0.3106, 0.4101, 0.7626], ["H", "4a", 0.0169, 0.3151, 0.6965], ["H", "4a", 0.0403, 0.03, 0.6699], ["H", "4a", 0.0771, 0.442, 0.8688], ["H", "4a", 0.0906, 0.0131, 0.8001], ["H", "4a", 0.0954, 0.2479, 0.3846], ["H", "4a", 0.22, 0.145, 0.5269], ["H", "4a", 0.2341, 0.4542, 0.5137], ["H", "4a", 0.265, 0.0106, 0.696], ["H", "4a", 0.2751, 0.2846, 0.1044], ["H", "4a", 0.3214, 0.2791, 0.2365], ["H", "4a", 0.3267, 0.1949, 0.8477], ["H", "4a", 0.3373, 0.4783, 0.8268], ["H", "4a", 0.4828, 0.0028, 0.5499], ["Cl", "4a", 0.1601, 0.1629, 0.958], ["Cl", "4a", 0.3637, 0.2018, 0.3933], ["Cl", "4a", 0.4541, 0.3862, 0.0037]], "relaxed_in": "r²SCAN+rVV10", "starting_structure": "a measured one from the Crystallography Open Database"}, "ground_state": {"method": "r²SCAN+rVV10", "program": "our DFT code", "energy_above_hull_meV_per_atom": 168, "magnetic_order": "ferromagnetic", "kind_of_order_is_decided_in_this_method": false}, "notes_on_the_results": {"notes": ["The remaining notes are on the crystal's structure and ground state.", "Its volume ends 7% smaller than in the measured structure from which it began. The calculation leaves out thermal and zero-point expansion.", "The magnetic order is undecided, since the lowest states are too close to rank with confidence. The spins lie 7.4 Å or more apart and hardly couple, so they would be paramagnetic at all but the lowest temperatures.", "The gap depends on the order: in r²SCAN+rVV10 and on the same k-points, another state, with opposed spins and no net moment, has a gap that is 0.07 eV wider."]}, "run_times": {"this_property": ["Our DFT code, r²SCAN+rVV10 single point with density of states (62 atoms, 48 k-points, 405-point k-mesh for the density of states, spin-polarised): 13 min on 16 vCPUs (AMD EPYC)."]}}